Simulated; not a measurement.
{"formula": "Cd2GeP4", "space_group": "Pnma", "property": "vacancy", "of": {"defect": "Ge vacancy", "charge": 0}, "method": {"name": "r²SCAN supercell, relaxed in a fixed cell", "program": "dft", "known_error": "In 25 pure metals the vacancy's energy was 0.3 eV from the measured one on average and up to 1.1 eV off, and five vacancies other than O's in compounds with a gap were 0.2 to 1.1 eV too low; no alloy or metallic compound was checked, and of magnetic compounds only two oxides, whose O vacancies were 0.3 and 0.9 eV too high."}, "notes": ["It is in a supercell of 84 atoms that repeats every 10.0 Å.", "In the compound the chemical potential of Ge is at most its element's, and wherever it is lower, the vacancy costs less by as much.", "Only the neutral defect was calculated, though in a crystal with a gap a charged one may cost less."], "caution": "Some of these results are doubtful; see the notes after them.", "values": {"formation_energy_with_its_atom_put_in_its_element_eV": 1.61, "element_as": "Ge (space group Fd-3m)", "change_of_net_moment_muB": 0.0}, "structure": {"cell": {"a": 7.056, "b": 7.043, "c": 12.35}, "sites": [["Cd", "8d", 0.0914, 0.0185, 0.1331], ["Ge", "4c", 0.418, 0.25, 0.9206], ["P", "4c", 0.0959, 0.25, 0.4168], ["P", "4c", 0.0992, 0.25, 0.9621], ["P", "8d", 0.0433, 0.5151, 0.6708]], "relaxed_in": "r²SCAN", "starting_structure": "a guess, made by putting other elements into another crystal's structure, and relaxing or resizing it with learned potentials"}, "ground_state": {"method": "r²SCAN", "program": "dft", "energy_above_hull_meV_per_atom": 31, "magnetic_order": "none"}, "notes_on_the_results": {"notes": ["With no atom moved, it would take 4.28 eV in a run without spin, and perhaps far less with spin.", "Relaxing moves the nearest atoms: 4 P by 0.05 to 2.18 Å inwards. The distances that shorten by 0.4 Å or more, to under 3.6 Å, are 1 P–P from 4.00 to 2.19 Å, 2 P–P from 3.70 to 2.25 Å, 1 Cd–P from 3.86 to 2.67 Å, 1 Cd–P from 3.91 to 3.08 Å, 2 P–P from 5.56 to 3.56 Å and 1 P–P from 4.27 to 3.56 Å. Further out, 2 Cd move by 0.8 to 1.2 Å.", "The crystal's gap in r²SCAN is 0.86 eV, and the vacancy leaves no level deep in it, and no free electrons or holes.", "A learned potential (PET-OMat) gave DFT its first guess. It also pushed the atoms around this vacancy to look for other minima, and the lowest that it reached in that way led DFT to a higher form. Nine further starting structures for DFT had a new bond or two between the vacancy's anions, or one anion moved into the empty site. One of the first kind gave the lowest form. Also relaxed: the same site from a pushed guess, 0.20 eV higher (its largest move is P's 2.32 Å and its shortest new contact is P–P at 2.25 Å); the same site from a starting structure with an anion in the empty site, 1.06 eV higher (its largest move is P's 2.26 Å and its shortest new contact is P–P at 2.20 Å); the same site from a starting structure with bonded anions, 1.18 eV higher (its largest move is P's 2.04 Å and its shortest new contact is P–P at 2.20 Å); the same site from the undistorted crystal, 2.15 eV higher.", "The remaining notes are on the crystal's structure and ground state.", "At its size, the gap in r²SCAN is typically 20 to 40% too narrow, by our tests, and can be under half the real one."]}, "run_times": {"this_property": ["The learned potential PET-OMat, relaxations of a supercell with a vacancy (83 atoms, 1 defect position): 70 s on 16 vCPUs (AMD EPYC).", "r²SCAN relaxation in a fixed cell, 15 runs (6 k-points): from 65 s (83 atoms, 7 steps) to 3.6 min (83 atoms, 23 steps) on 16 vCPUs (AMD EPYC), summing to 29 min.", "r²SCAN single point, 31 runs: from 33 s (28 atoms, 72 k-points) to 2.0 min (83 atoms, 24 k-points) on 16 vCPUs (AMD EPYC), summing to 36 min.", "r²SCAN single point (28 atoms, 18 k-points): 18 s on 4 vCPUs (AMD EPYC).", "Together these used 18 vCPU-hours.", "Its runs, timed or not, include those on the perfect crystal, but not any shared ones behind its element's energy."]}}